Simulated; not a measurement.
{"series": "Crystals in Fm-3m with 1 In, 1 Mg and 2 X in the primitive cell: Hall coefficients", "what_changes": "the element X, and at times its site or the structure's type", "about": "These values are gathered from the members' own records, and the series may have further members that aren't given here. A pair of members is compared in the methods that have both. The methods disagree on it if two put it in opposite orders, each by more than any stated margin, and it's otherwise too close to tell if one is within that margin. Signs are counted likewise. A percentage is null where the mean size is within the margin. Agreement between methods doesn't show that they're right.", "quantities": [{"quantity": "the mean weak-field Hall coefficient at 295 K, for equal mean free paths, in 1e-10 m³/C", "methods_and_checks": ["Plane-wave PAW DFT, on perfect crystals at zero pressure, some of which may really be disordered, or stable only at another pressure or temperature. The main method is r²SCAN. Every method takes the main one's 0 K lattice. The transport is semiclassical, and the scattering isn't calculated: all states are assumed to have equal paths. The mean is a third of the Hall tensor's trace, and is negative for electrons. Our Hall coefficients missed their lab check, which was fixed beforehand for equal paths. In 15 nonmagnetic compounds at room temperature, two of them silicides and none an aluminide, the main method's differed from the measured ones by a median 59%, with one sign wrong, and 5 of 14 elements' signs were wrong too. For equal times the compounds' differed by 57%, with no sign wrong. With the phonons' own scattering they differed by 39%, with no sign wrong, in the 14 that gave a value. Most of the measurements are of films or were read off figures, and three doubtful ones were left out. Other studies of three of our worst misses, which we looked for only afterwards, differ from those used by up to tenfold and lie nearer to ours, so these figures may overstate our errors up to twofold."], "members": [{"member": "Li2MgIn (Fm-3m)", "r²SCAN": 1.18, "PBEsol": 0.972, "LAK": 1.18, "HSE06": 1.14, "r²SCAN with spin–orbit coupling": 1.19}, {"member": "MgNi2In (Fm-3m)", "note": "In HSE06 the program warned of a possible lower state, with a gap or unpaired spins, though true metals can get that warning too. None was searched for. The mean Hall coefficient's sign depends on the scattering: r²SCAN's for equal paths is the opposite of that for the phonons' own scattering in PBEsol and RPBE, and so may be wrong. In r²SCAN its bands' parts of the mean Hall coefficient for equal paths nearly cancel, so unequal scattering could change even its sign.", "r²SCAN": 0.095, "PBEsol": 0.077, "LAK": 0.122, "HSE06": 0.08, "r²SCAN with spin–orbit coupling": 0.085}, {"member": "MgAg2In (Fm-3m)", "note": "Its lattice has imaginary harmonic phonons at 295 K in RPBE, of up to 0.62i meV. Whether the real crystal keeps this structure wasn't calculated. In RPBE the program warned that its phonons hadn't converged with their meshes.", "r²SCAN": 2.34, "PBEsol": 2.25, "LAK": 2.44, "HSE06": 2.38, "r²SCAN with spin–orbit coupling": 2.35}], "agreement": {"margin": 0.05, "all methods": {"on_each_member's_sign": {"agree": 3, "disagree": 0}, "on_each_pair's_order": {"agree": 3, "disagree": 0}}, "PBEsol against r²SCAN": {"on_each_member's_sign": {"agree": 3, "disagree": 0}, "on_each_pair's_order": {"agree": 3, "disagree": 0}, "mean_difference": -0.105, "mean_absolute_difference_as_percent_of_the_mean_size": 8.7, "mean_absolute_difference_in_changes_between_members_as_percent_of_their_mean_size": 8.5}, "LAK against r²SCAN": {"on_each_member's_sign": {"agree": 3, "disagree": 0}, "on_each_pair's_order": {"agree": 3, "disagree": 0}, "mean_difference": 0.0423, "mean_absolute_difference_as_percent_of_the_mean_size": 3.5, "mean_absolute_difference_in_changes_between_members_as_percent_of_their_mean_size": 4.5}, "HSE06 against r²SCAN": {"on_each_member's_sign": {"agree": 3, "disagree": 0}, "on_each_pair's_order": {"agree": 3, "disagree": 0}, "mean_difference": -0.005, "mean_absolute_difference_as_percent_of_the_mean_size": 2.6, "mean_absolute_difference_in_changes_between_members_as_percent_of_their_mean_size": 3.6}, "r²SCAN with spin–orbit coupling against r²SCAN": {"on_each_member's_sign": {"agree": 3, "disagree": 0}, "on_each_pair's_order": {"agree": 3, "disagree": 0}, "mean_difference": 0.00333, "mean_absolute_difference_as_percent_of_the_mean_size": 0.8, "mean_absolute_difference_in_changes_between_members_as_percent_of_their_mean_size": 0.9}}}, {"quantity": "the mean weak-field Hall coefficient at 295 K, for equal relaxation times, in 1e-10 m³/C", "methods_and_checks": ["Plane-wave PAW DFT, on perfect crystals at zero pressure, some of which may really be disordered, or stable only at another pressure or temperature. The main method is r²SCAN. Every method takes the main one's 0 K lattice. The transport is semiclassical, and the scattering isn't calculated: all states are assumed to have equal times. The mean is a third of the Hall tensor's trace, and is negative for electrons. Our Hall coefficients missed their lab check, which was fixed beforehand for equal paths. In 15 nonmagnetic compounds at room temperature, two of them silicides and none an aluminide, the main method's differed from the measured ones by a median 59%, with one sign wrong, and 5 of 14 elements' signs were wrong too. For equal times the compounds' differed by 57%, with no sign wrong. With the phonons' own scattering they differed by 39%, with no sign wrong, in the 14 that gave a value. Most of the measurements are of films or were read off figures, and three doubtful ones were left out. Other studies of three of our worst misses, which we looked for only afterwards, differ from those used by up to tenfold and lie nearer to ours, so these figures may overstate our errors up to twofold."], "members": [{"member": "Li2MgIn (Fm-3m)", "r²SCAN": 1.01, "PBEsol": 0.725, "LAK": 0.975, "HSE06": 0.954, "r²SCAN with spin–orbit coupling": 0.939}, {"member": "MgNi2In (Fm-3m)", "note": "In HSE06 the program warned of a possible lower state, with a gap or unpaired spins, though true metals can get that warning too. None was searched for. The mean Hall coefficient's sign depends on the scattering: r²SCAN's for equal paths is the opposite of that for the phonons' own scattering in PBEsol and RPBE, and so may be wrong. In r²SCAN its bands' parts of the mean Hall coefficient for equal paths nearly cancel, so unequal scattering could change even its sign.", "r²SCAN": 0.114, "PBEsol": -0.143, "LAK": 0.432, "HSE06": 0.214, "r²SCAN with spin–orbit coupling": 0.088}, {"member": "MgAg2In (Fm-3m)", "note": "Its lattice has imaginary harmonic phonons at 295 K in RPBE, of up to 0.62i meV. Whether the real crystal keeps this structure wasn't calculated. In RPBE the program warned that its phonons hadn't converged with their meshes.", "r²SCAN": 1.55, "PBEsol": 1.47, "LAK": 1.57, "HSE06": 1.55, "r²SCAN with spin–orbit coupling": 1.54}], "agreement": {"margin": 0.05, "all methods": {"on_each_member's_sign": {"agree": 2, "disagree": 1}, "on_each_pair's_order": {"agree": 3, "disagree": 0}}, "PBEsol against r²SCAN": {"on_each_member's_sign": {"agree": 2, "disagree": 1}, "on_each_pair's_order": {"agree": 3, "disagree": 0}, "mean_difference": -0.207, "mean_absolute_difference_as_percent_of_the_mean_size": 23.3, "mean_absolute_difference_in_changes_between_members_as_percent_of_their_mean_size": 14.3}, "LAK against r²SCAN": {"on_each_member's_sign": {"agree": 3, "disagree": 0}, "on_each_pair's_order": {"agree": 3, "disagree": 0}, "mean_difference": 0.101, "mean_absolute_difference_as_percent_of_the_mean_size": 13.9, "mean_absolute_difference_in_changes_between_members_as_percent_of_their_mean_size": 24.6}, "HSE06 against r²SCAN": {"on_each_member's_sign": {"agree": 3, "disagree": 0}, "on_each_pair's_order": {"agree": 3, "disagree": 0}, "mean_difference": 0.0147, "mean_absolute_difference_as_percent_of_the_mean_size": 5.8, "mean_absolute_difference_in_changes_between_members_as_percent_of_their_mean_size": 10.9}, "r²SCAN with spin–orbit coupling against r²SCAN": {"on_each_member's_sign": {"agree": 3, "disagree": 0}, "on_each_pair's_order": {"agree": 3, "disagree": 0}, "mean_difference": -0.0357, "mean_absolute_difference_as_percent_of_the_mean_size": 4.0, "mean_absolute_difference_in_changes_between_members_as_percent_of_their_mean_size": 4.2}}}, {"quantity": "the mean weak-field Hall coefficient at 295 K, for the phonons' own scattering, in 1e-10 m³/C", "methods_and_checks": ["Plane-wave PAW DFT, on perfect crystals at zero pressure, some of which may really be disordered, or stable only at another pressure or temperature. The main method is r²SCAN. The linearised Boltzmann equation was solved at 295 K, at each functional's own 0 K lattice and without spin–orbit coupling, with harmonic phonons and their couplings from density-functional perturbation theory. It leaves out thermal expansion, anharmonicity, defects and all other scattering. The mean is a third of the Hall tensor's trace, and is negative for electrons. Our Hall coefficients missed their lab check, which was fixed beforehand for equal paths. In 15 nonmagnetic compounds at room temperature, two of them silicides and none an aluminide, the main method's differed from the measured ones by a median 59%, with one sign wrong, and 5 of 14 elements' signs were wrong too. For equal times the compounds' differed by 57%, with no sign wrong. With the phonons' own scattering they differed by 39%, with no sign wrong, in the 14 that gave a value. Most of the measurements are of films or were read off figures, and three doubtful ones were left out. Other studies of three of our worst misses, which we looked for only afterwards, differ from those used by up to tenfold and lie nearer to ours, so these figures may overstate our errors up to twofold."], "members": [{"member": "Li2MgIn (Fm-3m)", "r²SCAN": 1.56, "PBEsol": 1.37, "RPBE": 1.15}, {"member": "MgNi2In (Fm-3m)", "note": "In HSE06 the program warned of a possible lower state, with a gap or unpaired spins, though true metals can get that warning too. None was searched for. In r²SCAN the program puts the Hall tensor's numerical error at over 5%. With the phonons' scattering, the methods disagree on the mean Hall coefficient's sign.", "r²SCAN": 0.106, "PBEsol": -0.233, "RPBE": -0.425}, {"member": "MgAg2In (Fm-3m)", "note": "Its lattice has imaginary harmonic phonons at 295 K in RPBE, of up to 0.62i meV. Whether the real crystal keeps this structure wasn't calculated. In RPBE the program warned that its phonons hadn't converged with their meshes. There's no value in RPBE.", "r²SCAN": 1.43, "PBEsol": 1.22}], "agreement": {"margin": 0.05, "all methods": {"on_each_member's_sign": {"agree": 2, "disagree": 1}, "on_each_pair's_order": {"agree": 3, "disagree": 0}}, "PBEsol against r²SCAN": {"on_each_member's_sign": {"agree": 2, "disagree": 1}, "on_each_pair's_order": {"agree": 3, "disagree": 0}, "mean_difference": -0.246, "mean_absolute_difference_as_percent_of_the_mean_size": 23.9, "mean_absolute_difference_in_changes_between_members_as_percent_of_their_mean_size": 10.2}, "RPBE against r²SCAN": {"on_each_member's_sign": {"agree": 1, "disagree": 1}, "on_each_pair's_order": {"agree": 1, "disagree": 0}, "mean_difference": -0.471, "mean_absolute_difference_as_percent_of_the_mean_size": 56.5, "mean_absolute_difference_in_changes_between_members_as_percent_of_their_mean_size": 8.3}}}, {"quantity": "the transverse magnetoresistance at 295 K, in 10 T and for a path of 10 nm, in %", "methods_and_checks": ["Plane-wave PAW DFT, on perfect crystals at zero pressure, some of which may really be disordered, or stable only at another pressure or temperature. The main method is r²SCAN. Every method takes the main one's 0 K lattice. The transport is semiclassical, and the scattering isn't calculated: all states are assumed to have equal paths. It's a mean over three axes at right angles, and has no lab check."], "members": [{"member": "Li2MgIn (Fm-3m)", "r²SCAN": 0.73, "PBEsol": 0.7, "LAK": 0.73, "HSE06": 0.73, "r²SCAN with spin–orbit coupling": 0.66}, {"member": "MgNi2In (Fm-3m)", "note": "In HSE06 the program warned of a possible lower state, with a gap or unpaired spins, though true metals can get that warning too. None was searched for.", "r²SCAN": 1.3, "PBEsol": 1.3, "LAK": 1.2, "HSE06": 1.2, "r²SCAN with spin–orbit coupling": 1.0}, {"member": "MgAg2In (Fm-3m)", "note": "Its lattice has imaginary harmonic phonons at 295 K in RPBE, of up to 0.62i meV. Whether the real crystal keeps this structure wasn't calculated. In RPBE the program warned that its phonons hadn't converged with their meshes.", "r²SCAN": 1.2, "PBEsol": 1.3, "LAK": 1.1, "HSE06": 1.1, "r²SCAN with spin–orbit coupling": 1.1}], "agreement": {"margin": 0.01, "all methods": {"on_each_member's_sign": {"agree": 3, "disagree": 0}, "on_each_pair's_order": {"agree": 2, "disagree": 1}}, "PBEsol against r²SCAN": {"on_each_member's_sign": {"agree": 3, "disagree": 0}, "on_each_pair's_order": {"agree": 2, "disagree": 0, "too_close_to_tell": 1}, "mean_difference": 0.0233, "mean_absolute_difference_as_percent_of_the_mean_size": 4.0, "mean_absolute_difference_in_changes_between_members_as_percent_of_their_mean_size": 22.8}, "LAK against r²SCAN": {"on_each_member's_sign": {"agree": 3, "disagree": 0}, "on_each_pair's_order": {"agree": 3, "disagree": 0}, "mean_difference": -0.0667, "mean_absolute_difference_as_percent_of_the_mean_size": 6.2, "mean_absolute_difference_in_changes_between_members_as_percent_of_their_mean_size": 17.5}, "HSE06 against r²SCAN": {"on_each_member's_sign": {"agree": 3, "disagree": 0}, "on_each_pair's_order": {"agree": 3, "disagree": 0}, "mean_difference": -0.0667, "mean_absolute_difference_as_percent_of_the_mean_size": 6.2, "mean_absolute_difference_in_changes_between_members_as_percent_of_their_mean_size": 17.5}, "r²SCAN with spin–orbit coupling against r²SCAN": {"on_each_member's_sign": {"agree": 3, "disagree": 0}, "on_each_pair's_order": {"agree": 2, "disagree": 1}, "mean_difference": -0.157, "mean_absolute_difference_as_percent_of_the_mean_size": 14.6, "mean_absolute_difference_in_changes_between_members_as_percent_of_their_mean_size": 40.4}}}]}